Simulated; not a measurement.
{"formula": "Li2PbPaCl8", "space_group": "P-1", "property": "magnetic ground state among collinear orders", "method": {"name": "r²SCAN+rVV10", "program": "dft", "known_error": "On compounds of Ce, Yb and the actinides in our tests, it told rightly whether a magnet has a net moment or is an antiferromagnet in 29 of 41, and gave moments to 30 of 43 that have no magnetic order. Its competing phases and elements may have used any of our builds. Put on one zero, their energies agreed within 0.13 meV per atom in nine of ten, but about one magnetic run in fifty ended in another state."}, "notes": ["The moments are spins alone, and a site's is that within a sphere whose radius is about 0.4 of its atom's shortest bond.", "The values with spin–orbit coupling rest on a further run, with no atom moved and the spins started along c. All the others leave it out.", "Few compounds of Pa have been made, so a missing competing phase is likelier than usual.", "A partly filled 5f shell has several states in r²SCAN, and a calculation can end in one that is up to 0.1 eV per atom above the lowest, with another gap and another ranking of the magnetic orders.", "The moments on protactinium are the spins alone, without the orbital moment, which opposes the spin and is usually as large or larger. The real moments on protactinium, and their order, may be quite different, or they may vanish.", "r²SCAN puts the filled 5f levels of protactinium too high and the empty ones too low, so the real gap may be much wider than r²SCAN's, as it was by 1.5 to 2 eV in our tests of three dioxides.", "With spin–orbit coupling a gap in r²SCAN+rVV10 is usually too narrow, so it needn't be nearer the real one than the gap without."], "caution": "Some of these results are doubtful; see the notes after them.", "values": {"magnetic_order": "ferromagnetic", "kind_of_order_is_decided_in_this_method": false, "net_moment_μB_per_formula_unit": 1.0, "magnetisation_T": 0.035, "site_moments_μB": {"Pa": 0.92}, "with_spin_orbit": {"sizes_of_spin_moments_μB": {"Pa": 0.85}, "net_spin_moment_μB_per_formula_unit": 0.94}, "without_it_on_the_same_k_points": {"sizes_of_spin_moments_μB": {"Pa": 0.92}, "net_spin_moment_μB_per_formula_unit": 1.0}, "list_of_orders": [{"order": "spins opposed in none of the Pa–Pa pairs at 6.32 Å, none at 6.55 Å and all at 8.54 Å", "energy_meV_per_magnetic_atom": 0.0}, {"order": "parallel spins", "energy_meV_per_magnetic_atom": 0}, {"order": "spins opposed in none of the Pa–Pa pairs at 6.32 Å, all at 6.55 Å and all at 8.54 Å", "energy_meV_per_magnetic_atom": 0.0}, {"order": "spins opposed in none of the Pa–Pa pairs at 6.32 Å, all at 6.55 Å and none at 8.54 Å", "energy_meV_per_magnetic_atom": 0.0}, {"order": "spins opposed in all of the Pa–Pa pairs at 6.32 Å, none at 6.55 Å and all at 8.54 Å", "energy_meV_per_magnetic_atom": 0.1}]}, "structure": {"cell": {"a": 6.319, "b": 6.547, "c": 8.536, "alpha": 71.74, "beta": 90.28, "gamma": 79.43}, "sites": [["Li", "2i", 0.4593, 0.3606, 0.1743], ["Pb", "1a", 0, 0, 0], ["Pa", "1b", 0, 0, 0.5], ["Cl", "2i", 0.1171, 0.2366, 0.6734], ["Cl", "2i", 0.1021, 0.2629, 0.2067], ["Cl", "2i", 0.385, 0.7508, 0.5529], ["Cl", "2i", 0.4185, 0.7375, 0.0545]], "relaxed_in": "r²SCAN+rVV10", "starting_structure": "a calculated one from the Alexandria database"}, "ground_state": {"method": "r²SCAN+rVV10", "program": "dft", "energy_above_hull_meV_per_atom": 60}, "notes_on_the_results": {"notes": ["By their coarse meshes of k-points, the list's energies can be several meV off.", "The lowest orders that were compared lie within 1 meV per magnetic atom of each other, so in this method the crystal would order only below about 10 K, if at all, unless other pairs of spins couple more strongly.", "The magnetic order is undecided, since the lowest states are too close to rank with confidence. One of them has opposed spins and no net moment, and the values are for another.", "This is the lowest state found from nine collinear starts. The list's distances and energies, per Pa, are from rougher runs with fewer k-points, on the structure relaxed from parallel spins. With the full k-points, and relaxed only where that promised a gain, the best other state lies within 0.1 meV per Pa of it. The list leaves out further states, from +0.1 up."]}}